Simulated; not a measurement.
{"step": "CF3C(O)CO* → CC(CF3)O* + O*", "face": "Ir(100)", "about": "Part of a network of reactions for the thermal atomic layer deposition of Ir on itself. The slab was cut from the crystal at rev-vdW-DF2's lattice (a = 3.859 Å), and is 7.7 Å thick, with its lowest 60% of atoms held. In rev-vdW-DF2 its surface energy is 22% above that of the lowest face that was tried, (111). In rev-vdW-DF2's tests of this slab with Cl, CO and an adatom, a finer k-mesh than the energies' moved an energy of adsorption by up to 0.009 eV (0.5%), a wider cell (where the site was the same) by 0.02 eV (0.9%), and more held layers by 0.06 eV (3.3%), where the percentages are of those energies' mean size. This face is as it was cut. A real clean Ir(100) takes on a denser, nearly hexagonal top layer, which many adsorbates undo, and which wasn't calculated.", "method": "Plane-wave PAW DFT in our DFT code. rev-vdW-DF2 made the structures and vibrations, from starts that learned potentials proposed, and r²SCAN+rVV10, optB88-vdW and RPBE are single points on those structures. optB88-vdW is close kin to rev-vdW-DF2, so their agreement shows little, and RPBE has no dispersion, so it binds large fragments too weakly. A star marks what is adsorbed. Each fragment is alone in its cell on a clean face, where a film that grows is crowded and rough. Energies are electronic, with no zero-point energy unless they say so. The slab is Ir80, with its lowest 48 atoms held, in a cell of 1.19 nm² by 25 Å, with a dipole correction. Its k-mesh is 2×2 shifted for structures and 3×3 shifted for energies, which are extrapolated from a Gaussian smearing of 0.2 eV. Each energy had a search for lower electronic states. rev-vdW-DF2's also tested for a magnet, and the other methods have spin only where it found one. Wavenumbers are with the slab held still, so by the reduced mass the stretch of a bond to one of its atoms is too low, by up to about half where that atom is much the lighter. Reactants and products are each at their lowest found, and apart, from runs that aren't among those timed here. Atoms count as bonded within 1.22 times the sum of their covalent radii plus 0.1 Å, and hollows of different stacking aren't told apart.", "search": "The learned potential PET-MAD began 18 scans and 40 guesses with the bonds half made, and refined the lowest, which it also tried at 24 other places. Another learned potential climbed from 32 copies of the lowest tops. DFT tried 4 of the lowest paths, and a lower one may exist. Moves between sites and conformers are taken to be faster than the step. One calculator jumped between all these structures, which is the likely cause of any warning on its trajectory's energy.", "known_errors": ["Against 15 barriers of small molecules on Ru, Rh, Ir and NiAl, derived from measurements (three are those of functionals that match molecular beams, one of them RPBE), the mean absolute error was 0.41 eV (46% of the mean size) in rev-vdW-DF2, 0.50 (55%) in r²SCAN+rVV10, 0.35 (39%) in optB88-vdW and 0.16 (18%) in RPBE. On average rev-vdW-DF2 put the 7 from the gas 0.56 eV (77%) too low, the 5 splittings on the surface 0.29 eV (31%) too low and the 3 recombinations 0.28 eV (22%) too high. In rev-vdW-DF2, 29 differences between them of over 0.2 eV (0.87 on average) were 58% off, and 86% had the right sign. So rev-vdW-DF2 missed our pass mark (0.2 eV and 25%, with differences under 50% off and 85% right in sign). RPBE met it. Trends between faces are barely tested. No measured case had a halogen, a precursor or a large ligand, or was on Mo or a silicide.", "A random 162 steps were searched again on PET-MAD alone, about three times as hard and from another seed. In rev-vdW-DF2 its top was over 0.1 eV lower (about 14% of a typical barrier) in 24, and that much higher in 11. Only 10 of the lower ones were converged saddles that lead to the products, and those were at most 0.5 eV lower.", "As a test of the program alone, VASP made r²SCAN+rVV10 single points on the same structures for 1099 steps of smaller fragments without spin. Its barriers differed from our DFT code's by a mean 0.004 eV (0.6% of their mean size), and by at most 0.03."], "outcome": "The top is a saddle that was converged on DFT's forces, with a negative curvature along its mode. DFT relaxations from its two sides gave the structures before and after it. Those could stop at 0.05 eV/Å, so either may be a shelf and no true minimum.", "top_above_the_reactants_eV": {"rev-vdW-DF2": 0.92, "r²SCAN+rVV10": 0.96, "optB88-vdW": 0.95, "RPBE": 1.06, "range": "0.14 eV, 14% of their mean size (0.04 eV without RPBE)"}, "reaction_energy_eV": {"rev-vdW-DF2": 0.01, "r²SCAN+rVV10": -0.03, "optB88-vdW": 0.06, "RPBE": 0.06, "range": "0.09 eV, of values near zero (0.09 eV without RPBE)", "signs": "too near zero to tell"}, "rates": {"about": "By transition-state theory, at kT/h over the highest in free energy of the top and the two sides, with no tunnelling, diffusion or count of equivalent paths. Where two fragments meet, a constant is per site, and is to be multiplied by both coverages. The adsorbate's atoms vibrate harmonically on a rigid slab, with imaginary modes and those under 50 cm⁻¹ raised to that, which understates the entropy of what is loosely bound.", "°C": [200, 300, 400], "forward": {"rev-vdW-DF2_zero_point_change_to_the_top_eV": -0.06, "rev-vdW-DF2_prefactor_over_the_top_at_300_°C_per_s": "2.8e+12", "log10_rate_constant_per_s": {"rev-vdW-DF2": [3.2, 4.9, 6.0], "r²SCAN+rVV10": [2.8, 4.5, 5.7], "optB88-vdW": [2.9, 4.6, 5.8], "RPBE": [1.7, 3.6, 5.0], "range": [1.5, 1.3, 1.0], "range_without_RPBE": [0.4, 0.4, 0.3]}}, "backward": {"rev-vdW-DF2_zero_point_change_to_the_top_eV": -0.02, "rev-vdW-DF2_prefactor_over_the_top_at_300_°C_per_s": "2.9e+12", "log10_rate_constant_per_s": {"rev-vdW-DF2": [2.9, 4.6, 5.8], "r²SCAN+rVV10": [2.1, 3.9, 5.2], "optB88-vdW": [3.1, 4.8, 5.9], "RPBE": [2.0, 3.8, 5.1], "range": [1.1, 1.0, 0.8], "range_without_RPBE": [1.0, 0.9, 0.7]}}}, "in_rev-vdW-DF2": {"apart": {"CF3C(O)CO*": "C to 1 Ir (×2); O to 2 Ir", "CC(CF3)O*": "C to 3 Ir; C to 1 Ir; O to 1 Ir", "O*": "O to 2 Ir"}, "along_the_path": {"before": {"eV_against_the_top_on_the_structures_mesh": -0.68, "parting_O1–C2_Å": 1.37, "bonded": "O to 2 Ir; C to 2 Ir; C to 1 Ir; O to 1 Ir"}, "top": {"eV_against_the_top_on_the_structures_mesh": 0.0, "parting_O1–C2_Å": 1.99, "bonded": "O to 2 Ir; C to 2 Ir; C to 1 Ir; O to 1 Ir"}, "after": {"eV_against_the_top_on_the_structures_mesh": -0.67, "parting_O1–C2_Å": 3.12, "bonded": "O to 2 Ir; C to 2 Ir; C to 1 Ir; O to 1 Ir"}}, "at_the_top": {"bonds_to_the_slab_Å": {"O1–Ir(s)": [2.02, 2.03], "C2–Ir(s)": [1.92, 2.05], "C3–Ir(s)": [2.13], "O4–Ir(s)": [2.08]}, "own_bonds_Å": {"C2–C3": 1.46, "C3–O4": 1.36, "C3–C5": 1.53, "C5–F6": 1.35, "C5–F7": 1.35, "C5–F8": 1.35}, "bader_charge_e": -1.29, "bader_charges_e": {"O1": -0.69, "C2": -0.17, "C3": 0.57, "O4": -0.92, "C5": 1.8, "F6": -0.63, "F7": -0.61, "F8": -0.63}, "work_function_eV": {"clean": 5.81, "with_it": 6.16}, "d_band_centre_of_the_bonded_atoms_when_clean_eV": -2.02, "largest_move_of_a_slab_atom_Å": 0.15, "wavenumbers_cm-1": "355i 44 56 64 148 205 226 274 348 378 426 453 456 504 533 593 652 672 790 1041 1087 1101 1134 1248", "structure_Å": "O1 0.00 0.00 1.46; C2 -0.07 1.98 1.37; C3 0.95 2.80 2.02; O4 0.85 4.15 1.98; C5 1.74 2.32 3.24; F6 2.95 2.92 3.29; F7 1.07 2.65 4.37; F8 1.93 0.99 3.25; Ir(s) 1.38 -0.52 0.09; Ir(s) -1.42 -0.52 0.10; Ir(s) 1.48 2.17 0.05; Ir(s) -1.47 2.22 0.08; Ir(s) 1.33 4.91 0.10"}}, "run_times": ["a search for a fragment's poses with the learned potential PET-MAD (88 atoms): 949 s on 16 vCPUs (AMD EPYC).", "a search for a step's saddles with the learned potential PET-MAD (88 atoms): 1,054 s on 16 vCPUs (Intel Xeon).", "rev-vdW-DF2 search for a saddle and its ends in our DFT code, with the learned potential PET-MAD choosing the steps, 2 runs (88 atoms): 1,146 to 1,470 s each on 16 vCPUs (Intel Xeon).", "rev-vdW-DF2 relaxation of a slab in our DFT code (80 atoms): 58 s on 16 vCPUs (Intel Xeon).", "rev-vdW-DF2 single point on a slab in our DFT code, with a search for lower electronic states, 3 runs (80 to 88 atoms): 29 to 641 s each on 16 vCPUs (AMD EPYC).", "r²SCAN+rVV10 single point on a slab in our DFT code, with a search for lower electronic states, 2 runs (80 to 88 atoms): 193 to 244 s each on 16 vCPUs (AMD EPYC).", "optB88-vdW single point on a slab in our DFT code, with a search for lower electronic states, 2 runs (80 to 88 atoms): 49 to 81 s each on 16 vCPUs (AMD EPYC).", "RPBE single point on a slab in our DFT code, with a search for lower electronic states, 2 runs (80 to 88 atoms): 49 to 56 s each on 16 vCPUs (AMD EPYC).", "searches for saddles and their ends with a learned potential, and not DFT (88 atoms): 35 s on one shared H100.", "rev-vdW-DF2 force constants of an adsorbate by finite differences in our DFT code, 2 runs (88 atoms): 510 to 738 s each on 16 vCPUs (AMD EPYC)."]}